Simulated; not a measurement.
{"formula": "Mn3NpO6F2", "space_group": "C2/m", "property": "magnetic ground state among collinear orders", "method": {"name": "r²SCAN+U (U = 1.7 eV on Mn)", "program": "dft", "known_error": "On oxides and halides with a U in our tests, it told rightly whether a magnet has a net moment or is an antiferromagnet in 158 of 184, missed measured ordered moments by 0.3 μB on average, and gave an order to 10 of 11 that really have none."}, "notes": ["The moments are spins alone, and a site's is that within a sphere whose radius is about 0.4 of its atom's shortest bond.", "A label such as Mn1 counts that element's sites, in the structure's order.", "The values with spin–orbit coupling rest on a further run, with no atom moved and the spins started along c. All the others leave it out. A small change in an actinide's spin doesn't show that the coupling matters little.", "A partly filled 5f shell has several states in r²SCAN, and a calculation can end in one that is up to 0.1 eV per atom above the lowest, with another gap and another ranking of the magnetic orders.", "The moments on neptunium are the spins alone, without the orbital moment, which opposes the spin and is usually as large or larger. The real moments on neptunium, and their order, may be quite different, or they may vanish.", "r²SCAN puts the filled 5f levels of neptunium too high and the empty ones too low, so the real gap may be much wider than r²SCAN's, as it was by 1.5 to 2 eV in our tests of three dioxides."], "caution": "Some of these results are doubtful; see the notes after them.", "structure": {"cell": {"a": 10.633, "b": 6.138, "c": 4.554, "beta": 94.73}, "sites": [["Mn", "2a", 0, 0, 0], ["Mn", "4f", 0.25, 0.25, 0.5], ["Np", "2d", 0, 0.5, 0.5], ["O", "4i", 0.3119, 0, 0.2999], ["O", "8j", 0.0851, 0.2578, 0.2772], ["F", "4i", 0.1641, 0, 0.7595]], "relaxed_in": "r²SCAN+U (U = 1.7 eV on Mn)", "starting_structure": "a calculated one from the Alexandria database"}, "values": {"magnetic_order": "ferromagnetic", "kind_of_order_is_decided_in_this_method": true, "net_moment_μB_per_formula_unit": 14.0, "magnetisation_T": 1.1, "site_moments_μB": {"Mn1": 4.2, "Mn2": 3.4, "Np": 1.29, "O1": -0.09, "O2": -0.08, "F": 0.1}, "with_spin_orbit": {"sizes_of_spin_moments_μB": {"Mn": {"from": 3.41, "to": 4.2}, "Np": 1.18}, "net_spin_moment_μB_per_formula_unit": 13.92}, "without_it_on_the_same_k_points": {"sizes_of_spin_moments_μB": {"Mn": {"from": 3.4, "to": 4.2}, "Np": 1.29}, "net_spin_moment_μB_per_formula_unit": 14.0}, "list_of_orders": [{"order": "parallel spins", "energy_meV_per_magnetic_atom": 0}, {"order": "spins opposed in none of the Mn2–Mn2 pairs at 3.07 Å, none of the Mn2–Np pairs at 3.07 Å, half of the Mn1–Mn2 pairs at 3.69 Å and half at 3.95 Å", "energy_meV_per_magnetic_atom": 5.9}, {"order": "spins opposed in none of the Mn2–Mn2 pairs at 3.07 Å, 1/4 of the Mn2–Np pairs at 3.07 Å, none of the Mn1–Mn2 pairs at 3.69 Å and half at 3.95 Å", "energy_meV_per_magnetic_atom": 7.3}, {"order": "spins opposed in all of the Mn2–Mn2 pairs at 3.07 Å, half of the Mn2–Np pairs at 3.07 Å, half of the Mn1–Mn2 pairs at 3.69 Å and half at 3.95 Å", "energy_meV_per_magnetic_atom": 26}, {"order": "Mn opposed to Np (spins opposed in none of the Mn2–Mn2 pairs at 3.07 Å, all of the Mn2–Np pairs at 3.07 Å, none of the Mn1–Mn2 pairs at 3.69 Å and none at 3.95 Å) (0.7 μB on Np)", "energy_meV_per_magnetic_atom": 36}]}, "ground_state": {"method": "r²SCAN+U", "program": "dft", "energy_above_hull_meV_per_atom": 51}, "notes_on_the_results": {"notes": ["By their coarse meshes of k-points, the list's energies can be several meV off.", "This is the lowest state found from 21 collinear starts. The list's distances and energies, per Mn or Np atom, are from rougher runs with fewer k-points, on the structure relaxed from parallel spins. With the two compared states relaxed and with the full k-points, the best other state lies 4.9 meV per Mn or Np atom higher. The gap depends on the magnetic order: on the k-points of the final runs in r²SCAN+U, an order with opposed spins at +4.9 meV per Mn or Np atom has a gap about 0.4 eV wider than the given order's. The list leaves out further states, from +10.3 up.", "The electrons with a U may settle in several states, and this is the lowest that a search found in this cell."]}}